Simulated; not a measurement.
{"formula": "PtRhSe4", "space_group": "C2/m", "property": "orbital make-up of the electronic states", "method": {"name": "r²SCAN+rVV10, with Löwdin's projections of the states", "program": "our DFT code", "known_error": "In our tests on 61 crystals, our DFT code and VASP agreed within 0.05 eV on a centre and 1 point on a share nine times in ten, but another choice of orbitals often changes a share by 10 to 60% of itself, and typically moves a centre by 0.1 eV, or by 0.3 for an early metal's d and 0.7 for a metal's p."}, "notes": ["Our DFT code projects the states on free atoms' orbitals, made orthogonal by Löwdin's method, and our own script averages over energy, so counts and shares are approximate.", "A shell's centre is the mean energy of the middle 80% of its filled states, over all its element's atoms, and its marks are the means around their 10% and 90% points. Its count includes its share of the bonds, so a formally empty shell has one too.", "Energies are from the Fermi level, and states are counted down to −12 eV, or −17 for Se 4p. A shell may have gaps between its marks, so its centre is a mean and needn't be a level. Weight in a distant band can pull a mark far out, and the centre too.", "Densities of states are of both spins, and are converged to about 5%, except beside narrow peaks and in dips. Those at the Fermi level are averaged over about 0.1 eV, so beside a steep edge they take in its tail.", "The rest of the states lies in shells that aren't named, such as most elements' outer s, or in no orbital, as between the atoms. Most metals' empty p shells aren't projected on, so their neighbours' counts and shares take in part of that weight.", "These states are calculated without spin–orbit coupling, which would split Pt 5d and Se 4p."], "structure": {"cell": {"a": 11.93, "b": 3.702, "c": 6.433, "beta": 122.7}, "sites": [["Pt", "2a", 0, 0, 0], ["Rh", "2d", 0, 0.5, 0.5], ["Se", "4i", 0.1277, 0, 0.4644], ["Se", "4i", 0.3725, 0, 0.0427]], "relaxed_in": "r²SCAN+rVV10", "starting_structure": "a calculated one from the Alexandria database"}, "values": {"filled_shells": {"Pt 5d": {"electrons_per_atom": 8.4, "centre_eV": -3.99, "lower_mark_eV": -5.9, "upper_mark_eV": -1.8}, "Rh 4d": {"electrons_per_atom": 8.0, "centre_eV": -2.54, "lower_mark_eV": -5.0, "upper_mark_eV": -0.8}, "Se 4p": {"electrons_per_atom": 4.2, "centre_eV": -3.47, "lower_mark_eV": -6.1, "upper_mark_eV": -0.8}}, "states_at_the_fermi_level_per_eV_per_atom": 0.24, "mean_states_per_eV_per_atom_in_ranges_from_the_fermi_level": {"−1.5 to 0 eV": 0.78, "−0.3 to 0 eV": 0.33, "0 to 0.3 eV": 0.24, "0 to 1.5 eV": 0.24}, "shares_at_the_fermi_level_percent": {"Se 4p": 67, "Rh 4d": 21, "Pt 5d": 7, "the rest": 5}, "states_at_the_fermi_level_per_eV_per_atom_of_its_element": {"Pt 5d": 0.1, "Rh 4d": 0.31, "Se 4p": 0.24}}, "ground_state": {"method": "r²SCAN+rVV10", "program": "our DFT code", "energy_above_hull_meV_per_atom": 19, "magnetic_order": "none"}, "notes_on_the_results": {"notes": ["Within 1.5 eV of the Fermi level the density of states, per eV and atom and averaged over about 0.1 eV, is highest (1.18) at the lower end of that range. Within 1.5 eV of the Fermi level it is lowest (0.085) at +0.75 eV."]}, "run_times": {"this_property": ["Our DFT code, r²SCAN+rVV10 single point with density of states (6 atoms, 11×11×11 k-mesh, 20×20×20 k-mesh for the density of states): 64 s on 16 vCPUs (AMD EPYC)."]}}